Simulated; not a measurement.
{"formula": "Mg2Ti3O8", "space_group": "C2/m", "property": "elastic stiffness", "method": {"name": "r²SCAN, from the stresses under strains of about 1% with the atoms relaxed, at 0 K", "program": "dft", "known_error": "In our tests of r²SCAN on semiconductors and insulators without moments, the bulk modulus was typically 6% from the measured one (167 crystals), and the shear modulus 4%, mostly too high (57)."}, "notes": ["The constants are the independent ones, in Voigt's notation, with x along a and y in the plane of a and b.", "The first three moduli are a polycrystal's, as Hill's means of Reuss's and Voigt's bounds, and they give the sound speeds and the Debye temperature. The hydrostatic bulk modulus is a single crystal's, in the limit of zero pressure. The minimum conductivity is Cahill's estimate of what vibrations alone would carry in the same solid fully disordered, at high temperature, and isn't the crystal's.", "An elastically stable crystal can still have unstable vibrations.", "The remaining notes are on the crystal's structure and ground state.", "The gap in r²SCAN is typically 20 to 30% too narrow, by our tests."], "caution": "Some of these results are doubtful; see the notes after them.", "values": {"bulk_modulus_GPa": 156, "shear_modulus_GPa": 45.3, "young_modulus_GPa": 124, "poisson_ratio": 0.37, "elastically_stable": true, "elastic_constants_GPa": {"C11": 248, "C12": 67.0, "C13": 111, "C22": 324, "C23": 124, "C33": 257, "C44": 84.2, "C55": 56.7, "C66": 17.9, "C15": 26.9, "C25": -7.3, "C35": -64.9, "C46": -25.9}, "density_g_per_cm3": 3.77, "hydrostatic_bulk_modulus_GPa": 153, "bulk_modulus_bounds_GPa": [153, 159], "shear_modulus_bounds_GPa": [23.8, 66.9], "universal_anisotropy_index": 9.1, "bulk_over_shear_modulus": 3.45, "young_moduli_along_x_y_z_GPa": [123, 246, 79.4], "linear_compressibilities_along_x_y_z_per_TPa": [2.05, 1.63, 2.85], "longitudinal_sound_speed_km_per_s": 7.58, "transverse_sound_speed_km_per_s": 3.47, "mean_sound_speed_km_per_s": 3.91, "debye_temperature_K": 525, "minimum_lattice_thermal_conductivity_W_per_m_K": 1.6}, "structure": {"cell": {"a": 10.329, "b": 5.924, "c": 4.931, "beta": 110.89}, "sites": [["Mg", "4i", 0.2763, 0, 0.8487], ["Ti", "2a", 0, 0, 0], ["Ti", "4h", 0, 0.267, 0.5], ["O", "4i", 0.1077, 0, 0.4168], ["O", "4i", 0.3946, 0, 0.5806], ["O", "8j", 0.1152, 0.2255, 0.9042]], "relaxed_in": "r²SCAN", "starting_structure": "a calculated one from the Alexandria database"}, "ground_state": {"method": "r²SCAN", "program": "dft", "energy_above_hull_meV_per_atom": 62, "magnetic_order": "none"}, "notes_on_the_results": {"notes": ["The crystal is so anisotropic that its polycrystal's shear modulus, and what follows from that, is only a rough guide.", "The remaining notes are on the crystal's structure and ground state.", "Another structure of this formula, one from the Materials Project in space group P6_3mc, lies 14 meV per atom below the crystal."]}, "run_times": {"this_property": ["r²SCAN relaxation in a fixed cell for the elastic constants, 9 runs (13 atoms, 135 k-points): from 8 s (5 steps) to 18 s (6 steps) on 16 vCPUs (AMD EPYC), summing to 1.9 min."]}}